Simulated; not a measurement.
{"formula": "ScIn(AsO4)2", "space_group": "I-4m2", "property": "effective masses", "method": {"name": "r²SCAN without spin–orbit coupling or phonons, as the bare bands' conductivity masses, averaged over each edge's carriers at 300 K", "program": "The DFT code and BoltzTraP2 26.3.1", "known_error": "In our tests against HSE06 with spin–orbit coupling, r²SCAN's mean masses were 8% off for the electrons of 12 semiconductors and 13% off for the holes of nine, which were mostly too light."}, "notes": ["A carrier's mass is the harmonic mean over directions.", "The distance to the next band is the least at one k-point, among the states within 0.1 eV of the edge.", "The remaining notes are on the crystal's structure and ground state.", "The gap in r²SCAN is typically 20 to 30% too narrow, by our tests."], "values": {"electron_mass_mₑ": 0.38, "electron_masses_by_direction_mₑ": {"in the ab plane": 0.4, "along c": 0.35}, "electron_density_of_states_mass_mₑ": 0.37, "effective_density_of_conduction_states_at_300_K_per_cm3": 5.7e+18, "conduction_bottom_at": "Γ", "distance_to_the_next_conduction_band_eV": 1.63, "hole_mass_mₑ": 3.0, "hole_masses_by_direction_mₑ": {"in the ab plane": 2.4, "along c": 6.2}, "hole_density_of_states_mass_mₑ": 4.5, "effective_density_of_valence_states_at_300_K_per_cm3": 2.4e+20, "valence_top_at": "Γ", "distance_to_the_next_valence_band_eV": 0.08}, "structure": {"cell": {"a": 6.783, "c": 6.158}, "sites": [["Sc", "2a", 0, 0, 0], ["In", "2c", 0, 0.5, 0.25], ["As", "2b", 0, 0, 0.5], ["As", "2d", 0, 0.5, 0.75], ["O", "8i", 0.1831, 0, 0.6855], ["O", "8i", 0.3123, 0, 0.0701]], "relaxed_in": "r²SCAN", "starting_structure": "a calculated one from the Alexandria database"}, "ground_state": {"method": "r²SCAN", "program": "dft", "energy_above_hull_meV_per_atom": 15, "magnetic_order": "none"}, "run_times": {"this_property": ["r²SCAN single point with band energies, 3 runs (12 atoms, 4×4×4 k-mesh): from 11 s (bands at 46 k-points) to 14 s (bands at 29 k-points) on 4 vCPUs (AMD EPYC), summing to 39 s.", "r²SCAN single point with band energies, 3 runs (12 atoms, 4×4×4 k-mesh): from 10 s to 20 s (both of those: bands at 320 k-points) on 16 vCPUs (AMD EPYC), summing to 45 s.", "BoltzTraP2, band interpolation and Boltzmann transport (12 atoms, 6 bands, 267 irreducible k-points): 14 s on 4 vCPUs (AMD EPYC).", "Together these used 16 vCPU-minutes."]}}